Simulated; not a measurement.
{"formula": "TiAu4In", "space_group": "Pmmm", "property": "magnetocrystalline anisotropy and orbital moments", "method": {"name": "r²SCAN with spin–orbit coupling, in the projected form, by second variation, summed by tetrahedra", "program": "dft", "known_error": "On 20 ferromagnetic metals in our tests, given their measured structures and orders, it had the measured easy direction for 16 and the anisotropy constant within a factor of two for 10, but another order can reverse its sign. r²SCAN has no unique form for spins that can tilt. On 60 random magnets with small cells, in the DFT code but with smearing, older PAW data and coarser k-meshes, the spin–orbit part in its multicollinear form, which we trust less, differed from the projected form's by a median of 21%, and had the other sign for 6. In the projected form, second variation came within 10% of self-consistent runs for 56 of the 58 of those that had both."}, "notes": ["With so heavy an element, second variation can be a third off a self-consistent result.", "The anisotropy is for 0 K, and includes the dipolar energy. We haven't tested the orbital moments against measurements.", "The remaining notes are on the crystal's structure and ground state.", "r²SCAN can give a metal moments that are too large, or that the real one lacks, and can choose the wrong order."], "caution": "Some of these results are doubtful; see the notes after them.", "values": {"anisotropy_constant_MJ_per_m3": 0.055, "anisotropy_energy_meV_per_magnetic_atom": 0.037, "easy_axis": "a", "hard_axis": "b", "direction_is_clear_of_the_k_point_error": false, "spin_magnetisation_T": 0.09, "orbital_moments_μB": {"spins along a": {"Ti": 0.005}, "spins along c": {"Ti": 0.065}}}, "structure": {"cell": {"a": 3.312, "b": 3.677, "c": 8.824}, "sites": [["Ti", "1a", 0, 0, 0], ["Au", "2q", 0, 0, 0.3262], ["Au", "2t", 0.5, 0.5, 0.1566], ["In", "1h", 0.5, 0.5, 0.5]], "relaxed_in": "r²SCAN", "starting_structure": "a calculated one from the Alexandria database"}, "ground_state": {"method": "r²SCAN", "program": "dft", "energy_above_hull_meV_per_atom": 60, "magnetic_order": "ferromagnetic", "kind_of_order_is_decided_in_this_method": false}, "notes_on_the_results": {"notes": ["Spin–orbit coupling is added to the collinear state by second variation. In r²SCAN the spin moments within atomic spheres are Ti 0.67 μB.", "The easiest direction comes out as a. Spins along c cost 0.037 meV per magnetic atom more, and along b, the hardest, 0.677. The barrier between the first two is K = 0.055 MJ/m³, to within about 0.041 from the k-points and how they are summed. K is too near its error, so which direction is easier isn't settled.", "In meV per magnetic atom, the energy along c less that along a is made of +0.073 from spin–orbit coupling in second variation with smearing, −0.041 from removing the smearing and +0.005 from the dipolar fields between the atoms (without a sample's shape). Half the change in each element's spin–orbit energy is Ti +0.019, Au +0.109, In −0.015. That splits what two elements cause together equally between them, and would add up to the first part if second order were exact. Here the shares add up to +0.113, which is far from it, so they are at best a rough guide to which element causes the anisotropy.", "Orbital moments are means over a site's atoms, projected on orthogonalised (Löwdin) atomic orbitals, in second variation, and positive where parallel to the atom's spin.", "The anisotropy field 2|K|/M would be 1.52 T and the hardness 2.90, but no field, magnetic hardness or energy product is given as a value, since K's sign isn't settled.", "The dipolar part is summed over the spin density of the run without spin–orbit coupling. It leaves out each atom's field on itself, taking an atom to be all the points that lie nearest to it. With touching spheres as the atoms, it would be +0.0052 meV per magnetic atom, in place of +0.0045.", "In its projected form, r²SCAN sees the spin density only along the direction that is being tested, so a tilt of the spins away from that direction has no exchange field.", "The finest k-mesh has 11,664 points. The directions' energies are summed on it by tetrahedra, which have no smearing but converge more slowly with the k-mesh. The density, the spin and orbital moments and the elements' shares have a Gaussian smearing of 0.1 eV. The PAW data and the cutoff, of 462 eV, are the defaults of the DFT code.", "The remaining notes are on the crystal's structure and ground state.", "The magnetic order is undecided, since the lowest states are too close to rank with confidence."]}, "run_times": {"this_property": ["r²SCAN single point (6 atoms, 432 k-points, spin-polarised): 15 s on 4 vCPUs (Intel Xeon).", "NumPy and SciPy, dipolar sum over the spin density: 2 s on 4 vCPUs (Intel Xeon).", "r²SCAN single point with force-theorem magnetic anisotropy, continued from the converged state, 2 runs (6 atoms, 432 k-points, spin-polarised): 2.1 min (3,456-point k-mesh for the non-self-consistent bands) and 5.7 min (11,664-point k-mesh for the non-self-consistent bands) on 4 vCPUs (Intel Xeon).", "Together these used 32 vCPU-minutes."]}}